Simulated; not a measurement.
{"formula": "Rb2PoI6", "space_group": "I4/m", "property": "refractive index and optical absorption", "method": {"name": "r²SCAN+rVV10 by independent particles, moved to HSE06's gap, without excitons, local fields, phonons or spin–orbit coupling", "program": "dft", "known_error": "In our tests on 54 crystals with direct gaps over 1.2 eV, it missed the refractive index measured below the gap by 3% on average, while Abbe numbers were about a quarter too high, and absorption near the edge was often only half the measured."}, "notes": ["If p, d or f levels of Po and I form a band edge, spin–orbit coupling mixes them, which can shrink the spread between polarisations.", "The onsets share the error of HSE06's gap. We have no test against measurement on compounds of Po or At, and in our tests on 56 of Tl, Pb or Bi, HSE06 without spin–orbit coupling missed the measured gap by 0.5 eV on average, and was usually too wide.", "Coordinates of k are in the reciprocal axes of the conventional cell.", "The remaining notes are on the crystal's structure and ground state.", "Nearly all the compounds of Po from which the hull is built are copies of like elements' compounds, so a missing competing phase is likelier than usual.", "Without spin–orbit coupling, the gap in r²SCAN+rVV10 of a compound of Pb, Bi or Po can be far wider than the real one, as it is in PbTe and Bi₂Te₃.", "With spin–orbit coupling a gap in r²SCAN+rVV10 is usually too narrow, so it needn't be nearer the real one than the gap without."], "caution": "Some of these results are doubtful; see the notes after them.", "values": {"refractive_index_at_long_wavelengths": 2.4, "electronic_permittivity": 5.76, "refractive_index_at_589_nm": 2.75, "refractive_index_at_589_nm_by_polarisation": {"across c": 2.8, "along c": 2.67}, "birefringence_at_long_wavelengths": 0.061, "birefringence_at_589_nm": 0.131, "abbe_number": null, "onset_of_direct_absorption_at_1_per_μm_eV": 2.62, "onset_above_band_gap_eV": 0.18, "onset_of_direct_absorption_at_10_per_μm_eV": 2.79, "direct_absorption_at_589_nm_per_μm": 0, "efficiency_of_an_ideal_solar_cell_0.5_μm_thick_by_direct_absorption_percent": 9.4}, "structure": {"cell": {"a": 8.006, "c": 12.275}, "sites": [["Rb", "4d", 0, 0.5, 0.25], ["Po", "2a", 0, 0, 0], ["I", "4e", 0, 0, 0.2453], ["I", "8h", 0.2027, 0.3154, 0]], "relaxed_in": "r²SCAN+rVV10", "starting_structure": "a guess, made by putting other elements into another crystal's structure, with its cell estimated from like compounds, by learned potentials and a fit to DFT's volumes"}, "ground_state": {"method": "r²SCAN+rVV10", "program": "dft", "energy_above_hull_meV_per_atom": 0, "magnetic_order": "none"}, "notes_on_the_results": {"notes": ["Every transition is moved up by 0.46 eV, which makes the least direct gap 2.62 eV, as in HSE06. The band gap in HSE06 is 2.44 eV, and without phonons nothing is absorbed between the two.", "The transition across r²SCAN+rVV10's least direct gap, at the zone-boundary point k = (0.5, 0, 0.5), is allowed: its Kane energy 2|p|²/m is 1.39 eV, as a mean over polarisations (2.0 across c and 0.16 along c).", "Some polarisation reaches 1 per μm at 2.62 eV, and at 2.73 eV all of them do, a spread of 0.11 eV. By axis, it is first reached at 2.62 eV across c and 2.73 eV along c.", "Up to 10 eV, the mean ε₂, smoothed by 0.1 eV, has peaks of 13 at 3.5 eV and 6.9 at 7.4 eV.", "The mean index rises by 0.5101 from 656 to 486 nm, for an Abbe number of 3.4, which doesn't count, since the crystal absorbs at or near those wavelengths.", "Sunlight (AM1.5G) offers 7.0 mA/cm² above the band gap of 2.44 eV, of which a film 500 nm thick on a mirror, with no reflection at its front, absorbs 4.8 by direct transitions. With only the radiative loss of a perfect absorber with that gap, a film's efficiency would be 9.4%.", "Spin–orbit coupling, which is left out, narrows the least direct gap by 0.96 eV, and may move the onsets by as much. The absorption at 589 nm could then be much stronger. A solar cell's efficiency could be far from this one."]}, "run_times": {"this_property": ["HSE06 single point with band energies (9 atoms, 3×3×3 k-mesh, bands at 5 k-points): 17 s on 16 vCPUs (AMD EPYC).", "r²SCAN+rVV10 single point with independent-particle optics, 2 runs (9 atoms, 4×4×4 k-mesh): 21 s (1 k-point for the optics, 21 empty bands) and 2.5 min (65 empty bands, k·p interpolation between the k-points) on 4 vCPUs (AMD EPYC).", "Together these used 16 vCPU-minutes."]}}